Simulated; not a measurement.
{"formula": "Hf2N2Se", "space_group": "P6_3/mmc", "property": "band gap", "method": {"name": "HSE06, without phonons or spin–orbit coupling, but for the values that name the coupling", "program": "our DFT code", "known_error": "In our tests on 150 semiconductors to which it gave 1 to 4 eV, HSE06 missed the measured gap by 0.3 eV on average, and was up to about 1 eV too narrow in ionic ones."}, "notes": ["The change that spin–orbit coupling makes to the gap is from HSE06 made self-consistent with it.", "In our tests on 16 gaps under 4 eV, HSE06 with the coupling was 0.2 eV narrower than measured on average, and it can be 1 eV narrower in an ionic crystal."], "values": {"band_gap_eV": 1.47, "gap_type": "indirect", "valence_top_at": "Γ", "conduction_bottom_at": "K", "least_direct_gap_eV": 2.84, "least_direct_gap_at": "Γ", "band_gap_with_spin_orbit_eV": 1.42, "least_direct_gap_with_spin_orbit_eV": 2.79}, "structure": {"cell": {"a": 3.616, "c": 13.185}, "sites": [["Hf", "4f", "1/3", "2/3", 0.0981], ["N", "4f", "1/3", "2/3", 0.5659], ["Se", "2b", 0, 0, 0.25]], "relaxed_in": "r²SCAN", "starting_structure": "a calculated one from the Open Quantum Materials Database"}, "ground_state": {"method": "r²SCAN", "program": "our DFT code", "energy_above_hull_meV_per_atom": 0, "band_gap_eV": 0.95, "band_gap_with_spin_orbit_eV": 0.91, "magnetic_order": "none"}, "notes_on_the_results": {"notes": ["The remaining notes are on the crystal's structure and ground state.", "An estimate puts this formula's other structure higher. It rests on a stored DFT result in VASP's r²SCAN+rVV10, shifted by a fit to the scale of our DFT code's r²SCAN. Only the shift depends on a structure that a learned potential relaxed."]}, "run_times": {"this_property": ["Our DFT code, HSE06 single point with band energies, 2 runs (10 atoms): 15 s (50 k-points, bands at 1 k-point) and 23 s (128 k-points, bands at 2 k-points) on 16 vCPUs (AMD EPYC).", "Our DFT code, HSE06+SOC single point with band energies (10 atoms, 50 k-points, bands at 1 k-point): 94 s on 16 vCPUs (AMD EPYC).", "Together these used 35 vCPU-minutes."]}}